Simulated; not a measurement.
{"film": "amorphous In–Zn oxide (In:Zn = 1:5)", "defect": "an oxygen vacancy", "method": "Plane-wave PAW DFT in VASP 6.6.1, with the potentials In_d, Ga_d_GW, Zn, O and H, at 450 eV, in a periodic amorphous cell of about 72 metal atoms, made self-consistent at the one k-point (¼, ¼, ¼). Each run begins with a rough one in PBEsol, which in a charged cell gives a BRMIX warning, as it starts from neutral atoms. Every run is a single point at a structure that r²SCAN relaxed in our DFT code, in a cell that a learned potential had quenched. A defect's structure is a minimum from a search about one site. It needn't be the lowest there, nor its charge the stable one. The cell has one defect for about 100 O, and a uniform background cancels any charge. Its O are matched to the perfect film's by the least movement, which also names any vacant site, and a distance from the defect is from the nearest of that site and its H. The O K edge is the absorption of X-rays by one O's 1s electron, in the dipole approximation, as the mean of three polarisations. The cell is made self-consistent, without spin, with a whole 1s electron or half of one taken from that O and from the cell, in the meta-GGA r²SCAN or LAK. With that density held, the empty levels are found at four special k-points. A line's energy is its level, plus the cost in total energy of the whole hole in the same functional, plus one constant for each method, which puts crystalline ZnO's highest peak at 537.6 eV, the median of seven published spectra, which span 1.1 eV. Lines are Gaussians, 1 eV wide at half height, and there are no vibrations or excitations of a second electron. Everything is for 528 to 548 eV. The edge is where the cross-section first reaches 0.25 Mb, the mean energy is weighted by it, and a peak is a maximum that stands out by 3% of the highest. An initial-state shift is the depth of r²SCAN's 1s level with no hole, less the mean in the perfect cell. For that, the levels of the half of the atoms that lie furthest from the defect are aligned with the perfect cell's. The O is the hydroxyl's, or at a vacancy the one within 4 Å whose level the vacancy changes most, up or down. It's compared with the O at the same site of the perfect film. A film's spectrum would be the mean over all its O. In, Ga and Zn count as bonded to O within 2.65, 2.35 and 2.5 Å, and to H within 2.45, 2.2 and 2.25, and H to O within 1.3.", "film's_making": "The film is modelled by 6 cubic, periodic and stoichiometric cells of 150 atoms, with no surface and no hydrogen of their own. A learned potential cooled each from a melt, at 30 K/ps from 1,900 to 700 K, at no pressure. Most compositions were cooled more slowly, but those like this one then tend to crystallise. 2 more of this film's cells were dropped for beginning to crystallise. r²SCAN relaxed the cells to zero pressure, though a cube keeps a shear stress of about 1 GPa, and aged them: it put a vacancy (neutral, and +2) or a proton at each O, or a hydride beside each metal atom, relaxed, undid that and relaxed again, and kept any form that was over 0.04 eV lower with no O–O or metal–metal bond. A wider search can still find lower ones. A sputtered or ALD film isn't made so, and its structure may differ.", "known_errors": "At three sites in r²SCAN with a whole hole, a 3×3×3 mesh in place of the four k-points changed the cross-section by 1% on average, and moved the edge and peaks by at most 0.1 eV, though a faint peak can come or go. No larger cell was tried, and no second code has repeated a spectrum.", "lab_check": "Six measured peaks of crystalline β-Ga₂O₃, In₂O₃ and Mg(OH)₂ were compared with our nearest ones. On the scale that we had fixed beforehand, from the highest peaks of ZnO and MgO, r²SCAN's with a whole hole were 1.0 eV off on average, or 30% of the peaks' spacing, which misses our bar of 15%. That matched different peaks of MgO, so after seeing the spectra we set the scale here on ZnO alone. On it the miss is 0.5 eV (15%) with a whole hole in either functional, which is no fresh test. Half a hole does as well on the oxides, but gives no separate first peak in the hydroxide. The heights weren't checked, and we found no measured spectrum of a film like these or of a defect.", "series": "O K edges: oxygen vacancies in amorphous In–Zn oxide (In:Zn = 1:5)", "cell": {"name": "cell 1, site 148", "atoms_with_no_defect": "In12 Zn60 O78", "side_Å": 12.31, "film's_density_g/cm³": 5.92}, "charge": "0", "metals_about_the_vacant_site_in_the_perfect_film": "Zn4", "atoms_within_4_Å_of_the_defect_or_described_below,_by_their_numbers_in_this_cell,_xyz_in_Å": "the vacant site: 0.00 0.00 0.00; Zn 14: 1.02 0.76 1.19; Zn 40: 1.48 -0.89 -0.71; Zn 57: -1.18 0.94 -1.40; O 109: -0.55 1.63 2.06; O 121: 0.59 1.93 -1.80; Zn 42: -2.39 -1.24 0.83; O 105: -2.81 0.42 -0.13; O 148: -1.25 -2.55 0.02; Zn 48: -0.82 -2.18 -1.81; Zn 44: -2.13 1.92 0.96; O 107: -1.58 -0.60 -2.58; O 111: 1.75 -0.33 2.66; O 95: 1.90 -2.57 0.30; O 114: 1.07 -2.20 -2.17; O 137: 2.67 2.05 0.80; Zn 27: 1.87 0.86 -2.83; O 108: 3.05 -0.08 -1.72; Zn 41: 0.29 -3.41 0.94; O 143: -2.35 -0.67 2.72; Zn 16: 2.85 -1.67 1.69; In 5: 1.68 3.32 -0.66; O 92: -1.65 3.61 -0.02; Zn 34: 0.53 -1.42 3.70", "about_this_form": ["In r²SCAN this form's highest filled level lies over the conduction edge or within 0.3 eV of it, so in a larger cell the band may take its electrons.", "The perfect film here is a lower form of the cell, to which the search for this defect led."], "O": "atom 105", "is": "the most changed O within 4 Å", "neighbours_(and_how_many_O_each_metal_has)": "Zn at 1.96 Å (4 O), Zn at 1.98 Å (4 O), Zn at 2.13 Å (4 O), In at 2.17 Å (5 O)", "from_the_defect_Å": 2.84, "in_the_perfect_film": "Zn at 1.96 Å (4 O), Zn at 1.99 Å (4 O), In at 2.12 Å (5 O), Zn at 2.19 Å (5 O)", "moved_from_there_Å": 0.12, "initial-state_shift_in_r²SCAN_eV": 0.41, "of_which_the_change_from_the_perfect_film_eV": 0.43, "absorption_in_the_perfect_film": {"cross-section_in_Mb_at_every_0.5_eV_from_528_eV": {"r²SCAN, whole hole": "0.00 0.00 0.00 0.00 0.02 0.07 0.17 0.27 0.39 0.52 0.66 0.85 0.99 0.97 0.90 0.82 0.69 0.62 0.70 0.81 0.88 0.81 0.62 0.51 0.47 0.45 0.42 0.40 0.39 0.39 0.39 0.36 0.34 0.34 0.35 0.37 0.37 0.37 0.38 0.35 0.30", "r²SCAN, half a hole": "0.00 0.00 0.00 0.01 0.05 0.12 0.22 0.34 0.42 0.45 0.61 0.87 1.02 1.04 1.04 0.93 0.76 0.75 0.89 1.02 1.11 0.97 0.76 0.67 0.64 0.59 0.55 0.52 0.50 0.50 0.47 0.43 0.40 0.40 0.43 0.43 0.42 0.44 0.40 0.35 0.34", "LAK, whole hole": "0.00 0.00 0.00 0.00 0.03 0.10 0.19 0.27 0.40 0.53 0.69 0.89 0.98 0.92 0.85 0.77 0.65 0.59 0.68 0.79 0.84 0.78 0.60 0.48 0.45 0.43 0.41 0.39 0.39 0.38 0.37 0.35 0.34 0.33 0.35 0.37 0.36 0.36 0.37 0.34 0.29"}, "peaks_in_eV_(and_Mb)": {"r²SCAN, whole hole": "534.2 (1.00), 538.1 (0.88), 546.9 (0.38)", "r²SCAN, half a hole": "534.8 (1.05), 537.9 (1.11), 546.5 (0.44)", "LAK, whole hole": "534.0 (0.98), 538.1 (0.84), 546.9 (0.37)"}, "edge_eV": {"r²SCAN, whole hole": 531.42, "r²SCAN, half a hole": 531.16, "LAK, whole hole": 531.4}, "mean_energy_eV": {"r²SCAN, whole hole": 538.34, "r²SCAN, half a hole": 538.47, "LAK, whole hole": 538.28}}, "absorption_with_the_defect": {"cross-section_in_Mb_at_every_0.5_eV_from_528_eV": {"r²SCAN, whole hole": "0.00 0.00 0.00 0.00 0.01 0.05 0.14 0.22 0.42 0.86 0.95 0.84 0.91 0.90 0.82 0.75 0.64 0.54 0.60 0.80 0.88 0.75 0.60 0.49 0.43 0.41 0.41 0.40 0.42 0.44 0.44 0.42 0.37 0.35 0.35 0.35 0.36 0.37 0.39 0.39 0.34", "r²SCAN, half a hole": "0.00 0.00 0.00 0.00 0.03 0.10 0.18 0.25 0.51 0.88 0.94 0.92 1.01 1.05 1.02 0.85 0.66 0.62 0.81 1.05 1.06 0.90 0.72 0.59 0.54 0.54 0.52 0.52 0.54 0.55 0.53 0.46 0.42 0.40 0.41 0.43 0.42 0.45 0.46 0.40 0.34", "LAK, whole hole": "0.00 0.00 0.00 0.00 0.01 0.07 0.16 0.22 0.46 0.89 0.92 0.84 0.88 0.84 0.77 0.72 0.61 0.52 0.59 0.78 0.85 0.72 0.57 0.47 0.41 0.39 0.40 0.39 0.40 0.43 0.43 0.41 0.36 0.35 0.34 0.34 0.35 0.36 0.39 0.39 0.34"}, "peaks_in_eV_(and_Mb)": {"r²SCAN, whole hole": "532.8 (0.98), 534.2 (0.92), 537.9 (0.89), 543.0 (0.44), 547.2 (0.40)", "r²SCAN, half a hole": "532.8 (0.95), 534.5 (1.05), 537.7 (1.09), 542.6 (0.55), 546.8 (0.46)", "LAK, whole hole": "532.7 (0.96), 534.0 (0.88), 537.9 (0.86), 542.7 (0.43), 547.2 (0.39)"}, "edge_eV": {"r²SCAN, whole hole": 531.65, "r²SCAN, half a hole": 531.48, "LAK, whole hole": 531.61}, "mean_energy_eV": {"r²SCAN, whole hole": 538.34, "r²SCAN, half a hole": 538.4, "LAK, whole hole": 538.3}}, "change_from_the_perfect_film_eV": {"edge": {"r²SCAN, whole hole": 0.23, "r²SCAN, half a hole": 0.33, "LAK, whole hole": 0.22}, "mean energy": {"r²SCAN, whole hole": 0.01, "r²SCAN, half a hole": -0.07, "LAK, whole hole": 0.02}}, "run_times": ["r²SCAN ground state, with core levels and field gradients, in VASP, 2 runs (149 to 150 atoms): 448 to 460 s each on 16 vCPUs (Intel Xeon).", "r²SCAN single point with a core hole, and its absorption at that density, in VASP, 2 runs (149 to 150 atoms): 1,508 to 1,593 s each on 16 vCPUs (AMD EPYC).", "r²SCAN single point with half a core hole, and its absorption at that density, in VASP, 2 runs (149 to 150 atoms): 931 to 1,344 s each on 16 vCPUs (AMD EPYC).", "LAK single point with a core hole, and its absorption at that density, in VASP, 2 runs (149 to 150 atoms): 1,624 to 1,652 s each on 16 vCPUs (AMD EPYC).", "LAK ground state, with core levels and field gradients, in VASP, 2 runs (149 to 150 atoms): 636 to 809 s each on 16 vCPUs (AMD EPYC, Intel Xeon)."]}